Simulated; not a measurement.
{"formula": "AgSeS2O8", "space_group": "C2/m", "property": "surface energy and band edges", "of": {"face": "(2 0 -1)", "termination": "2 O, with half a plane of SeS2O2 at 0.76 Å and O at 2.10 Å beneath it as cut"}, "method": {"name": "r²SCAN+rVV10 on a slab", "program": "dft"}, "notes": ["The cut isn't flat, but goes round some atoms.", "The cut breaks 10.0 Ag–O (2.49 Å) and 5.0 Se–O (2.06 Å) bonds per nm², for the two new faces together.", "The slab is bare and stoichiometric. A learned potential (PET-OMat) chose its cut and starting positions, from which r²SCAN+rVV10 relaxed it, with its middle held.", "The remaining notes are on the crystal's structure and ground state.", "Where the moments lie on non-metals, the gap in r²SCAN+rVV10 can be far narrower than a hybrid functional's.", "r²SCAN+rVV10 can choose the wrong magnetic order, or give one to a crystal that really has none."], "caution": "Some of these results are doubtful; see the notes after them.", "structure": {"cell": {"a": 8.766, "b": 5.104, "c": 7.324, "beta": 100.25}, "sites": [["Ag", "2a", 0, 0, 0], ["Se", "2c", 0, 0, 0.5], ["S", "4i", 0.3748, 0, 0.263], ["O", "4i", 0.2907, 0, 0.0751], ["O", "4i", 0.2886, 0, 0.4125], ["O", "8j", 0.0148, 0.2608, 0.7162]], "relaxed_in": "r²SCAN+rVV10", "starting_structure": "a calculated one from the Alexandria database", "slab": {"atoms": 120, "thickness_A": 20.2, "surface_cell": {"a": 8.24, "b": 10.21, "gamma": 108.0}}}, "values": {"surface_energy_J_per_m2": null, "ionisation_energy_eV": null, "electron_affinity_eV": null}, "ground_state": {"method": "r²SCAN+rVV10", "program": "dft", "energy_above_hull_meV_per_atom": 111, "magnetic_order": "antiferromagnetic"}, "notes_on_the_results": {"notes": ["More than 3.5 Å below the face, neighbouring atoms move 1.6 Å against each other as the slab relaxes, so it may no longer be a piece of this crystal. So its figures are unreliable, and none is given as a value.", "The remaining notes are on the crystal's structure and ground state.", "The crystal's relaxation moved far from the starting structure.", "The crystal's strongest bonds, judged by their lengths, formed layers before its relaxation, and now form a three-dimensional network."], "on_the_method": {"known_error": "None applies, since it gives no value."}}, "run_times": {"this_property": ["The learned potential PET-OMat, first guess at the structure, which DFT may not use (24 atoms): 8 s on 4 vCPUs (Intel Xeon).", "The learned potential PET-OMat, screening and relaxations of candidate slabs, 4 runs: from 4.5 min (at most 96 atoms, 1 face) to 15 min (at most 96 atoms, 11 faces) on 16 vCPUs (AMD EPYC), summing to 33 min.", "r²SCAN+rVV10 relaxation in a fixed cell, 11 runs (spin-polarised, cell with vacuum): from 3.5 min (96 atoms, 6 k-points, 11 steps) to 22 min (120 atoms, 9 k-points, 27 steps) on 16 vCPUs, summing to 2.0 h.", "r²SCAN+rVV10 single point, 18 runs (spin-polarised): from 13 s (24 atoms, 108 k-points) to 16 min (120 atoms, 42 k-points, cell with vacuum) on 16 vCPUs, summing to 51 min.", "r²SCAN+rVV10 single point with band energies, 7 runs (spin-polarised): from 8 s (24 atoms, 24 k-points, bands at 1 k-point) to 7.7 min (72 atoms, 24 k-points, bands at 29 k-points, cell with vacuum) on 16 vCPUs, summing to 30 min.", "HSE06 single point with band energies (24 atoms, 24 k-points, bands at 2 k-points, spin-polarised): 54 s on 16 vCPUs (AMD EPYC).", "HSE06 single point (96 atoms, 4 k-points, spin-polarised, cell with vacuum): 4.9 min on 16 vCPUs (AMD EPYC).", "Together these used 64 vCPU-hours.", "These runs were for 6 cuts of its faces together."]}}